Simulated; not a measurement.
{"formula": "BaMgSn", "space_group": "Pnma", "property": "dielectric response", "method": {"name": "r²SCAN perturbation theory, at 0 K", "program": "dft", "known_error": "In our tests against measurements, in r²SCAN, electronic permittivities were typically 5% off (81 crystals)."}, "notes": ["The remaining notes are on the crystal's structure and ground state.", "The ground state's two gaps alone don't show whether spin–orbit coupling has inverted the bands.", "With spin–orbit coupling a gap in r²SCAN is usually too narrow, unless the bands are inverted, so it needn't be nearer the real one than the gap without."], "caution": "Some of these results are doubtful; see the notes after them.", "values": {"static_permittivity": null, "electronic_permittivity": null, "ionic_permittivity": null, "refractive_index": null, "principal_refractive_indices": null, "birefringence": null, "reflectance_below_the_gap": null, "electronic_polarisability_Å3_per_formula_unit": null, "static_permittivity_tensor": null, "electronic_permittivity_tensor": null, "born_charges_e": null, "infrared_active_frequencies_cm-1": null, "permittivity_that_each_adds": null, "other_optical_frequencies_cm-1": null, "highest_polar_longitudinal_frequency_cm-1": null}, "structure": {"cell": {"a": 8.607, "b": 5.102, "c": 8.881}, "sites": [["Ba", "4c", 0.0056, 0.25, 0.1912], ["Mg", "4c", 0.1513, 0.25, 0.5733], ["Sn", "4c", 0.2937, 0.25, 0.898]], "relaxed_in": "r²SCAN", "starting_structure": "a calculated one from the Open Quantum Materials Database"}, "ground_state": {"method": "r²SCAN", "program": "dft", "energy_above_hull_meV_per_atom": 27, "magnetic_order": "none"}, "notes_on_the_results": {"notes": ["The k-mesh may be coarse for the vibrations. It wasn't refined further, since a small error in their forces would change the static permittivity by under 4%.", "The numbers that follow are only as calculated, and are too unsure to count as results. In r²SCAN the least direct gap is only 0.26 eV, under our limit of 0.3 eV, below which the response to a field may not be converged.", "Electronic permittivity ε∞, with the ions held: 19.22 along a, 32.96 along b and 23.60 along c, with a mean of 25.26. Well below the gap and above the vibrations, the mean gives a refractive index of 5.026, and the birefringence is 1.358. The least direct gap is only 0.26 eV in r²SCAN, whose gaps are usually too narrow, so the electronic permittivity and the figures that grow with it may be too large. In our tests r²SCAN's ε∞ was 7% above measurement in GaAs, but 29% in Cu₂O, whose band edge has d states.", "Born charges in e, as means over directions: Ba +2.50, Mg +1.49 (principal values +0.89, +1.69 and +1.89), Sn −3.99.", "Static permittivity, with the ions free and the cell held: 29.3 along a, 42.6 along b and 35.3 along c, with a mean of 35.7. Of the 10.5 that the ions add to the mean permittivity, 2.50 comes from the vibration at 99 cm⁻¹ (kinetic energy 50% Ba and 48% Sn), 2.06 from that at 90 cm⁻¹ (59% Ba and 37% Sn) and 2.02 from that at 87 cm⁻¹ (60% Sn and 38% Ba). The lowest vibration that adds 0.1 or more is at 73 cm⁻¹ (62% Sn and 32% Ba), and adds 1.04. The polar vibrations' mean frequency, weighted by what each adds and taken over inverse squares, is 97 cm⁻¹.", "Optical vibrations at Γ, without the longitudinal shift, run from 52 to 217 cm⁻¹, and number 33. The lowest optical vibration's kinetic energy is 53% Ba and 40% Sn, and the highest one's 92% Mg. With the field that a long polar wave brings, the highest frequency in any direction is 221 cm⁻¹.", "Spin–orbit coupling more than halves the gap in r²SCAN, so these values, which leave it out, may be far off.", "The remaining notes are on the crystal's structure and ground state.", "The crystal lies 27 meV per atom above another structure of this formula, in space group P4/nmm.", "In r²SCAN, a gap as narrow as this crystal's is often half the real one, or less."]}, "run_times": {"this_property": ["r²SCAN DFPT Γ-point phonons, permittivity and Born charges with their ground state (12 atoms, 90 k-points, 1,064-point k-mesh for the density and further k-points of its own for the field's response): 4.9 min on 16 vCPUs (Intel Xeon)."]}}